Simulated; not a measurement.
{"formula": "IrF3", "space_group": "R-3c", "property": "spin–orbit splittings at the band edges", "method": {"name": "r²SCAN with spin–orbit coupling", "program": "dft", "known_error": "In our tests on 11 semiconductors with no atom heavier than tellurium, r²SCAN's split-off energies were typically 5% under the measured ones (in Carrier and Wei, arXiv:cond-mat/0403409), while its gaps are usually too narrow, and its spin splittings have had only one test against measurement (Sakano et al., arXiv:1205.3005)."}, "notes": ["The bands, and so the gap, were made self-consistent with spin–orbit coupling, with no atom moved.", "The crystal has an inversion, which with time reversal keeps every level twofold, so no band's spins are split.", "Coordinates of k are in the reciprocal axes of the conventional cell.", "The remaining notes are on the crystal's structure and ground state.", "In our tests on compounds of Rh, Ir, Pd, Pt or Au with oxygen or a halogen, the gap in r²SCAN was typically 30 to 50% narrower than HSE06's, which may itself be too wide."], "caution": "Some of these results are doubtful; see the notes after them.", "values": {"r²SCAN_gap_without_the_coupling_eV": 1.66, "r²SCAN_gap_with_the_coupling_eV": 1.58, "valence_top_at": "Γ", "conduction_bottom_at": "zone-boundary point k = (0, 0.5, 1)", "valence_spin_splitting_meV": 0, "valence_spin_splitting_coefficient_α_eV_Å": 0, "conduction_spin_splitting_meV": 0, "conduction_spin_splitting_coefficient_α_eV_Å": 0}, "structure": {"cell": {"a": 4.942, "c": 13.718}, "sites": [["Ir", "6b", 0, 0, 0], ["F", "18e", 0.3302, 0, 0.25]], "relaxed_in": "r²SCAN", "starting_structure": "a measured one from the Crystallography Open Database"}, "ground_state": {"method": "r²SCAN", "program": "dft", "energy_above_hull_meV_per_atom": 0, "magnetic_order": "none"}, "notes_on_the_results": {"notes": ["Without the coupling, the valence edge at Γ has three levels within 746 meV. With it, the second pair of levels there lies 662 meV lower than the first, and the third 1.11 eV lower. The closest fit to one threefold level has a split-off energy of 585 meV. That doesn't count as a value, since levels so far apart may be unrelated, and fit by chance.", "Without the coupling, the conduction edge isn't a threefold level that lies clear of the other bands, so it gets no split-off energy."]}, "run_times": {"this_property": ["r²SCAN+SOC single point with band energies (8 atoms, 100 k-points, with a search for the band edges): 22 s on 16 vCPUs (AMD EPYC)."]}}